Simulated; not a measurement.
{"formula": "ZrSiTe4", "space_group": "Cmc2_1", "property": "one free layer's structure and bands, and the energy to peel it off the crystal", "method": {"name": "r²SCAN+rVV10, with HSE06 for the gap that is marked so", "program": "dft", "known_error": "In our tests its exfoliation energies lay within the wide scatter of measurements for three crystals and 35% under the one measurement for a fourth, the gaps of 11 monolayers were on average a fifth narrower than tunnelling spectra give on a substrate (which itself narrows them), and the ionisation energies of three dichalcogenides were within 0.15 eV of the usual values on a substrate, so that with the narrow gaps their affinities came out 0.4 to 0.6 eV too large, while wide-gap BN's ionisation energy was 1.5 eV too small. Those tests were all without HSE06."}, "notes": ["The layer's other figures leave out spin–orbit coupling.", "The shortest contact between the crystal's layers is Te–Te.", "The layer was relaxed with about 14 Å of vacuum between its images, keeping its symmetry, and wasn't tested for distortions or unstable vibrations. Its cell is converged to about 0.3% by its stress, with any steps made between relaxations in fixed cells.", "The space group and the ground state are the bulk crystal's, as are the sizes of the errors in the later notes, though their warnings about the method hold for the layer too.", "The remaining notes are on the crystal's structure and ground state.", "Without spin–orbit coupling, a narrow gap in r²SCAN+rVV10 of a compound of Sb, Te, Hg or Tl can be too wide as well as too narrow."], "caution": "Some of these results are doubtful; see the notes after them.", "structure": {"free_layer": {"layer_group_in_its_standard_setting": "pm2_1n", "cell": {"a": 3.97, "b": 10.918, "gamma": 90.0}, "columns": ["element", "x", "y", "height_Å"], "atoms": [["Zr", 0.5, 0.5176, -1.542], ["Zr", 0.0, 0.0176, 1.542], ["Si", 0.0, 0.208, -0.33], ["Si", 0.5, 0.708, 0.33], ["Te", 0.0, 0.4823, -3.698], ["Te", 0.0, 0.7042, -2.433], ["Te", 0.5, 0.2365, -2.031], ["Te", 0.5, 0.9344, -0.475], ["Te", 0.0, 0.4344, 0.475], ["Te", 0.0, 0.7365, 2.031], ["Te", 0.5, 0.2042, 2.433], ["Te", 0.5, 0.9823, 3.698]], "relaxed_in": "r²SCAN+rVV10"}, "bulk_crystal": {"cell": {"a": 3.977, "b": 16.096, "c": 10.984}, "sites": [["Zr", "4a", 0, 0.1546, 0], ["Si", "4a", 0, 0.2691, 0.1919], ["Te", "4a", 0, 0.1258, 0.7218], ["Te", "4a", 0, 0.2194, 0.4183], ["Te", "4a", 0, 0.3986, 0.6863], ["Te", "4a", 0, 0.4807, 0.4676]], "relaxed_in": "r²SCAN+rVV10", "starting_structure": "a calculated one from the Alexandria database"}}, "values": {"exfoliation_energy_meV_per_Å2": 23.0, "exfoliation_energy_meV_per_atom": 84, "layer_band_gap_eV": 0.97, "layer_gap_is_direct": true, "layer_valence_top_at": "Γ", "layer_conduction_bottom_at": "Γ", "layer_band_gap_hse06_eV": 1.29, "layer_band_gap_with_spin_orbit_eV": 0.86, "layer_ionisation_energy_eV": 4.95, "layer_electron_affinity_eV": 3.98, "layer_magnetic_order": "none", "layer_thickness_between_outermost_nuclei_Å": 7.4, "layer_strain_when_freed_percent": {"least": -0.6, "greatest": -0.2}, "layer_spacing_in_the_crystal_Å": 8.05, "shortest_contact_between_layers_Å": 3.65}, "ground_state": {"method": "r²SCAN+rVV10", "program": "dft", "energy_above_hull_meV_per_atom": 14, "magnetic_order": "none"}, "notes_on_the_results": {"notes": ["Where the edges lie is less sure than the gap, since other valleys may come close.", "In HSE06, by the DFT code, at the same positions and without spin–orbit coupling, the layer's gap is 1.29 eV, direct or nearly so. The crystal's gap in HSE06 is 0.81 eV.", "In the DFT code's r²SCAN+rVV10, the layer's gap is 0.86 eV with spin–orbit coupling and 0.97 eV without."]}, "run_times": {"this_property": ["r²SCAN+rVV10 single point, 8 runs (12 atoms): from 20 s (24 k-points, cell with vacuum) to 46 s (120 k-points) on 4 vCPUs (AMD EPYC), summing to 5.0 min.", "r²SCAN+rVV10 single point, 2 runs (12 atoms, 120 k-points): 16 s each on 16 vCPUs (AMD EPYC).", "r²SCAN+rVV10 relaxation in a fixed cell, 4 runs (12 atoms, 24 k-points, cell with vacuum): from 19 s (7 steps) to 26 s (6 steps) on 16 vCPUs (AMD EPYC), summing to 89 s.", "r²SCAN+rVV10 single point with band energies, 4 runs (12 atoms, 24 k-points, cell with vacuum): from 17 s (bands at 8 k-points) to 45 s (bands at 57 k-points) on 16 vCPUs (AMD EPYC), summing to 2.0 min.", "HSE06 single point with band energies (12 atoms, 6 k-points, bands at 3 k-points, cell with vacuum): 34 s on 32 vCPUs (AMD EPYC).", "HSE06 single point with band energies (12 atoms, 81 k-points, bands at 4 k-points): 98 s on 16 vCPUs (AMD EPYC).", "r²SCAN+rVV10+SOC single point with band energies, 2 runs (12 atoms, 16 k-points, cell with vacuum): 55 s (with a search for the band edges over many further k-points) and 75 s (bands at 12 k-points) on 16 vCPUs (AMD EPYC).", "Together these used 2.7 vCPU-hours."]}}